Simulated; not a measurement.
{"formula": "C14H11ClN2O", "space_group": "P-1", "property": "refractive index and optical absorption", "method": {"name": "r²SCAN+rVV10 by independent particles, moved to HSE06's gap, without excitons, local fields, phonons or spin–orbit coupling", "program": "dft", "known_error": "In our tests on three crystals of molecules or rare-gas atoms the refractive index was 6 to 9% too high, partly because their relaxed cells are denser than the measured ones."}, "notes": ["Local fields, which are strong in a molecule or a molecular ion, would lower the index most along its bonds, and can halve the birefringence, though they hardly changed a carbonate's.", "The onsets rest on HSE06's gap, which is too narrow in such crystals, and leave out excitons, which lower a real edge and so take back much of that error, or reverse it. In our two tests, that gap lay 0.3 and 0.4 eV above the measured edge of absorption.", "Coordinates of k are in the reciprocal axes of the conventional cell.", "The remaining notes are on the crystal's structure and ground state.", "In a crystal of molecules, the gap in r²SCAN+rVV10 was typically 35 to 45% narrower than by G₀W₀ in our tests."], "structure": {"cell": {"a": 5.708, "b": 8.177, "c": 12.709, "alpha": 74.13, "beta": 88.62, "gamma": 85.6}, "sites": [["C", "2i", 0.0228, 0.4769, 0.3487], ["C", "2i", 0.0313, 0.3606, 0.6387], ["C", "2i", 0.1325, 0.598, 0.703], ["C", "2i", 0.2135, 0.9149, 0.871], ["C", "2i", 0.2415, 0.2713, 0.6798], ["C", "2i", 0.3051, 0.092, 0.6704], ["C", "2i", 0.308, 0.7882, 0.9602], ["C", "2i", 0.3188, 0.2262, 0.1312], ["C", "2i", 0.3447, 0.5094, 0.7428], ["C", "2i", 0.3556, 0.9649, 0.7805], ["C", "2i", 0.398, 0.3466, 0.7318], ["C", "2i", 0.4113, 0.102, 0.2209], ["C", "2i", 0.4507, 0.9213, 0.3823], ["C", "2i", 0.4622, 0.2811, 0.0399], ["H", "2i", -0.0062, 0.0096, 0.6432], ["H", "2i", 0.0358, 0.9704, 0.8738], ["H", "2i", 0.0895, 0.6953, 0.4036], ["H", "2i", 0.0897, 0.7249, 0.7116], ["H", "2i", 0.1885, 0.4089, 0.3793], ["H", "2i", 0.141, 0.2826, 0.1313], ["H", "2i", 0.2742, 0.8672, 0.5267], ["H", "2i", 0.3942, 0.3781, 0.969], ["H", "2i", 0.4678, 0.567, 0.783], ["H", "2i", 0.4379, 0.7226, 0.2357], ["H", "2i", 0.4539, 0.2404, 0.4732], ["O", "2i", 0.1467, 0.0384, 0.6045], ["N", "2i", 0.2959, 0.0289, 0.3202], ["N", "2i", 0.409, 0.828, 0.4834], ["Cl", "2i", 0.1305, 0.712, 0.0739]], "relaxed_in": "r²SCAN+rVV10", "starting_structure": "a measured one from the Crystallography Open Database"}, "values": {"refractive_index_at_long_wavelengths": 1.82, "electronic_permittivity": 3.32, "refractive_index_at_589_nm": 1.88, "refractive_index_at_589_nm_by_polarisation": {"at 31° from b": 1.72, "at 28° from a": 1.9, "at 50° from c": 2.0}, "birefringence_at_long_wavelengths": 0.239, "birefringence_at_589_nm": 0.279, "abbe_number": 20, "onset_of_direct_absorption_at_1_per_μm_eV": 4.04, "onset_above_band_gap_eV": 0.02, "onset_of_direct_absorption_at_10_per_μm_eV": 4.06, "direct_absorption_at_589_nm_per_μm": 0, "efficiency_of_an_ideal_solar_cell_0.5_μm_thick_by_direct_absorption_percent": 0.0}, "ground_state": {"method": "r²SCAN+rVV10", "program": "dft", "energy_above_hull_meV_per_atom": 247, "magnetic_order": "none"}, "notes_on_the_results": {"notes": ["Every transition is moved up by 0.80 eV, which makes the least direct gap 4.04 eV, as in HSE06. The band gap in HSE06 is 4.02 eV, and without phonons nothing is absorbed between the two.", "The transition across r²SCAN+rVV10's least direct gap, at the zone-boundary point k = (0.5, 0.5, 0), is weak: its Kane energy 2|p|²/m is 0.47 eV, as a mean over polarisations. The first transition at that point whose mean Kane energy is 1 eV or more lies 0.52 eV higher. But absorption is strong just above that gap, so the transition across the least direct gap doesn't describe the edge.", "Some polarisation reaches 1 per μm at 4.04 eV, and at 4.57 eV all of them do, a spread of 0.53 eV. The first polarisation lies at 40° from c and the last at 23° from b, 79° apart.", "Up to 11 eV, the mean ε₂, smoothed by 0.1 eV, has peaks of 1.4 at 4.1 eV, 2.8 at 4.9 eV, 6.5 at 6.1 eV and 1.1 at 7.4 eV."]}, "run_times": {"this_property": ["HSE06 single point with band energies (58 atoms, 12 k-points, bands at 6 k-points): 24 s on 32 vCPUs (Intel Xeon).", "r²SCAN+rVV10 single point with independent-particle optics (58 atoms, 36 k-points, 18-point k-mesh for the optics, 229 bands, k·p interpolation between the k-points): 40 s on 16 vCPUs (Intel Xeon).", "r²SCAN+rVV10 single point with independent-particle optics (58 atoms, 36 k-points, 1 k-point for the optics, 81 empty bands): 25 s on 16 vCPUs (AMD EPYC).", "Together these used 30 vCPU-minutes."]}}